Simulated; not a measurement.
{"formula": "Ge4SiS6", "space_group": "Cc", "property": "Seebeck coefficient against doping and temperature", "of": {"carriers": "electrons"}, "method": {"name": "Boltzmann equation at a constant relaxation time, on r²SCAN's bands with spin–orbit coupling and without rVV10", "program": "The DFT code and BoltzTraP2 26.3.1", "known_error": "In our only tests with gaps over 1 eV in r²SCAN, on three oxides and TiCoSb, whose gaps reach 2.2 eV, it fell short of all 14 measured coefficients, typically by a third. Our checks add no k-points between the lines that a note describes, so a value can occasionally be off by several times what they show, above all where many bands cross near an edge, as in a supercell."}, "notes": ["Each mass is that of one parabolic band with as many electrons and the same conductivity or Seebeck coefficient.", "The values without an axis are for grains of all orientations side by side. In so low a symmetry the axes are the conductivity's principal ones, which are found anew at each doping and temperature.", "While one sign of carrier conducts, the coefficient depends on how the relaxation time changes with energy, and not on its length. The second set of values has scattering in proportion to the density of states, which in doped crystals missed measurements by more, nearly always falling short, and sometimes had the wrong sign.", "The highest power factor is sought among the dopings of 10¹⁷ to 10²¹ per cm³ that give the coefficient the carriers' own sign, and leave the Fermi level within 0.5 eV of the gap.", "Doping only moves the Fermi level in the static crystal's bands, which is crude at 10²¹ per cm³. Phonon drag and polarons are left out, and whether the crystal can be so doped or so heated isn't calculated.", "The remaining notes are on the crystal's structure and ground state.", "The gap in r²SCAN+rVV10 is typically 20 to 30% too narrow, by our tests."], "structure": {"cell": {"a": 13.762, "b": 6.585, "c": 12.298, "beta": 110.94}, "sites": [["Ge", "4a", 0, 0.0534, 0], ["Ge", "4a", 0.0424, 0.3742, 0.2851], ["Ge", "4a", 0.2261, 0.2797, 0.7194], ["Ge", "4a", 0.3701, 0.0943, 0.0613], ["Si", "4a", 0.3175, 0.2331, 0.2897], ["S", "4a", 0.0644, 0.2469, 0.4642], ["S", "4a", 0.2306, 0.2474, 0.11], ["S", "4a", 0.2505, 0.0004, 0.8622], ["S", "4a", 0.3068, 0.4968, 0.3863], ["S", "4a", 0.3717, 0.2288, 0.6609], ["S", "4a", 0.4812, 0.2301, 0.3225]], "relaxed_in": "r²SCAN+rVV10", "starting_structure": "a calculated one from the Alexandria database"}, "values": {"net_doping_per_cm3": [1e+18, 1e+19, 1e+20, 1e+21], "seebeck_coefficient_microvolt_per_K": {"300 K": [-583, -385, -192, -56], "600 K": [-664, -466, -270, -98], "900 K": [-709, -511, -314, -127]}, "seebeck_coefficient_with_scattering_by_density_of_states_microvolt_per_K": {"300 K": [-553, -355, -162, -3], "600 K": [-617, -418, -221, -40], "900 K": [-658, -460, -262, -74]}, "seebeck_coefficient_by_axis_microvolt_per_K": {"best conducting": {"300 K": [-577, -379, -185, -48], "600 K": [-652, -454, -258, -85], "900 K": [-695, -497, -300, -111]}, "second": {"300 K": [-594, -396, -204, -73], "600 K": [-685, -487, -292, -118], "900 K": [-729, -531, -334, -143]}, "third": {"300 K": [-612, -414, -220, -67], "600 K": [-697, -498, -302, -126], "900 K": [-745, -547, -350, -162]}}, "conductivity_over_relaxation_time_1e18_per_ohm_m_s": {"300 K": [0.025, 0.25, 2.5, 19], "600 K": [0.021, 0.21, 2.1, 17], "900 K": [0.017, 0.17, 1.7, 14]}, "conductivity_over_relaxation_time_by_axis_1e18_per_ohm_m_s": {"best conducting": {"300 K": [0.056, 0.55, 5.3, 37], "600 K": [0.044, 0.44, 4.3, 31], "900 K": [0.034, 0.34, 3.3, 25]}, "second": {"300 K": [0.013, 0.13, 1.3, 13], "600 K": [0.013, 0.13, 1.3, 12], "900 K": [0.012, 0.12, 1.1, 10]}, "third": {"300 K": [0.0064, 0.065, 0.68, 7.6], "600 K": [0.0071, 0.071, 0.72, 7.0], "900 K": [0.0067, 0.067, 0.67, 6.3]}}, "undoped_seebeck_coefficient_microvolt_per_K": {"900 K": -359}, "undoped_seebeck_coefficient_with_scattering_by_density_of_states_microvolt_per_K": {"900 K": -430}, "undoped_seebeck_coefficient_by_axis_microvolt_per_K": {"best conducting": {"900 K": -657}, "second": {"900 K": -167}, "third": {"900 K": 175}}, "undoped_conductivity_over_relaxation_time_1e18_per_ohm_m_s": {"900 K": 0.0002}, "undoped_conductivity_over_relaxation_time_by_axis_1e18_per_ohm_m_s": {"best conducting": {"900 K": 0.00033}, "second": {"900 K": 0.00016}, "third": {"900 K": 0.00013}}, "undoped_carriers_of_each_sign_per_cm3": {"900 K": 7800000000000000.0}, "fermi_level_above_the_conduction_band_bottom_eV": {"300 K": [-0.12, -0.05, 0.02, 0.16], "600 K": [-0.28, -0.17, -0.04, 0.14], "900 K": [-0.48, -0.3, -0.12, 0.1]}, "conductivity_mass_in_electron_masses": {"300 K": [1.1, 1.1, 1.1, 1.5], "600 K": [1.3, 1.3, 1.3, 1.7], "900 K": [1.6, 1.6, 1.7, 2.0]}, "seebeck_mass_in_electron_masses": {"300 K": [2.0, 2.0, 1.9, 1.9], "600 K": [1.9, 1.9, 1.9, 1.8], "900 K": [1.8, 1.8, 1.8, 1.6]}, "highest_power_factor_over_relaxation_time_1e10_W_per_m_K2_s": {"300 K": 9.4, "600 K": 20, "900 K": 25}, "doping_at_that_power_factor_per_cm3": {"300 K": 2e+20, "600 K": 4e+20, "900 K": 5e+20}, "seebeck_coefficient_at_that_power_factor_microvolt_per_K": {"300 K": -156, "600 K": -164, "900 K": -181}, "gap_of_these_bands_eV": 1.72}, "ground_state": {"method": "r²SCAN+rVV10", "program": "dft", "energy_above_hull_meV_per_atom": 123, "magnetic_order": "none"}, "notes_on_the_results": {"notes": ["The bands have a gap of 1.72 eV, against a gap of 1.74 eV without spin–orbit coupling.", "Within 0.3 eV of their bottom, the conduction bands have minima at Γ (one valley) and at a point near k = (0.67, 0, −0.14) (2 valleys, 0.16 eV higher). Here k is in the reciprocal axes of the conventional cell. Valleys with a barrier of under 15 meV between them count as one. Where two bands cross, the interpolation can make the crossing look like a valley.", "The sums count the calculated bands' states within 1.2 eV of the band edges, with BoltzTraP2's limit on the Fermi function's argument (fd._FD_XMAX) set to 60. For the second set, our script finds the mean squared velocity at each energy in bins of 0.005 meV, on up to eight randomly shifted k-meshes.", "BoltzTraP2 interpolated the bands from 581 k-points that symmetry leaves distinct, and misses further points near the edges by about 1 meV. The crystal's lattice planes lie up to 11.5 Å apart, so each k-point near a band edge was put on a line of 12 across the zone, at right angles to those planes. As a check, the sums were repeated with lines of half as many, and with a Fourier series that is smoother from one line to the next, each time with other random shifts. That changes the given tables of Seebeck coefficients and conductivities by 2% or less, with a coefficient's size taken as at least 86 μV/K and at most 500.", "The undoped values hang on the gap, and the coefficient above all on the assumption that electrons and holes have the same relaxation time. At 900 K they hold only for a perfect crystal, since a real one's defects can outnumber so few carriers. At 300 and 600 K so few carriers cross the gap that they aren't given."]}, "run_times": {"this_property": ["r²SCAN single point, 2 runs (22 atoms): 8 s (24 k-points) and 10 s (81 k-points) on 16 vCPUs.", "r²SCAN single point with band energies (22 atoms, 24 k-points, bands at 65 k-points): 28 s on 16 vCPUs (AMD EPYC).", "r²SCAN single point with band energies, 2 runs (22 atoms, 24 k-points): 15 s (bands at 10 k-points) and 2.0 min (bands at 30 k-points) on 4 vCPUs.", "r²SCAN+SOC single point with band energies, 2 runs (22 atoms, 24 k-points): 48 s (bands at 25 k-points) and 2.5 min (bands at 134 k-points) on 16 vCPUs (AMD EPYC).", "r²SCAN+SOC single point with band energies (22 atoms, 24 k-points, bands at 108 k-points): 7 s on one H100 GPU.", "r²SCAN+SOC single point with band energies, 2 runs (22 atoms, 24 k-points, bands at 180 k-points): 7.0 to 9.8 min each on 16 vCPUs (Intel Xeon).", "BoltzTraP2, band interpolation and Boltzmann transport, 3 runs (22 atoms, 30 bands): from 27 s (488 irreducible k-points) to 39 s (581 irreducible k-points) on 4 vCPUs (Intel Xeon), summing to 94 s.", "BoltzTraP2, band interpolation and search for valleys (22 atoms, 30 bands, 227 irreducible k-points): 3 s on 4 vCPUs (Intel Xeon).", "Together these used 5.8 vCPU-hours and 7 s of an H100."]}}